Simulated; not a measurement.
{"formula": "BaCuAs", "space_group": "P-6m2", "property": "refractive index and optical absorption", "method": {"name": "r²SCAN+rVV10 by independent particles, moved to HSE06's gap, without excitons, local fields, phonons or spin–orbit coupling", "program": "dft", "known_error": "In our tests on 54 crystals with direct gaps over 1.2 eV, it missed the refractive index measured below the gap by 3% on average, while Abbe numbers were about a quarter too high, and absorption near the edge was often only half the measured."}, "notes": ["The onsets share the error of HSE06's gap. In our tests on 80 compounds of Cu or Ag, HSE06 missed the measured gap by 0.35 eV on average, and was usually too narrow."], "caution": "The crystal's structure or ground state is in some doubt; see the notes after the results.", "values": {"refractive_index_at_long_wavelengths": 3.37, "electronic_permittivity": 11.3, "refractive_index_at_589_nm": 5.17, "refractive_index_at_589_nm_by_polarisation": {"across c": 5.53, "along c": 4.39}, "birefringence_at_long_wavelengths": 0.496, "birefringence_at_589_nm": 1.14, "abbe_number": null, "onset_of_direct_absorption_at_1_per_μm_eV": 1.48, "onset_above_band_gap_eV": 0.88, "onset_of_direct_absorption_at_10_per_μm_eV": 2.08, "direct_absorption_at_589_nm_per_μm": 11, "efficiency_of_an_ideal_solar_cell_0.5_μm_thick_by_direct_absorption_percent": 9.3}, "structure": {"cell": {"a": 4.292, "c": 4.626}, "sites": [["Ba", "1a", 0, 0, 0], ["Cu", "1d", "1/3", "2/3", 0.5], ["As", "1f", "2/3", "1/3", 0.5]], "relaxed_in": "r²SCAN+rVV10", "starting_structure": "a calculated one from the Alexandria database"}, "ground_state": {"method": "r²SCAN+rVV10", "program": "dft", "energy_above_hull_meV_per_atom": 0, "magnetic_order": "none"}, "notes_on_the_results": {"notes": ["Every transition is moved up by 0.38 eV, which makes the least direct gap 1.30 eV, as in HSE06. The band gap in HSE06 is 0.61 eV, and without phonons nothing is absorbed between the two.", "The transition across r²SCAN+rVV10's least direct gap, at Γ, is allowed: its Kane energy 2|p|²/m is 1.74 eV, as a mean over polarisations (2.6 across c and 0.00 along c). That is summed over the 2 transitions within about 0.03 eV of the lowest.", "Some polarisation reaches 1 per μm at 1.47 eV, and at 2.12 eV all of them do, a spread of 0.65 eV. By axis, it is first reached at 1.47 eV across c and 2.12 eV along c.", "Up to 8 eV, the mean ε₂, smoothed, has peaks of 26 at 2.4 eV and 12 at 4.1 eV.", "Light of 589 nm lies above the direct gap, so the index there is the real part of a complex one, which we haven't tested and which can change fast with the wavelength. The mean index doesn't rise from 656 nm to 486, where it is 4.34 and 2.60, so it has no Abbe number.", "Sunlight (AM1.5G) offers 62.0 mA/cm² above the band gap of 0.61 eV, of which a film 500 nm thick on a mirror, with no reflection at its front, absorbs 31.7 by direct transitions. With only the radiative loss of a perfect absorber with that gap, a film's efficiency would be 9.3%. With so indirect a gap a real film also absorbs with a phonon's help, as silicon does, and could be far more efficient.", "The remaining notes are on the crystal's structure and ground state.", "In r²SCAN+rVV10, a gap as narrow as this crystal's is often half the real one, or less."]}, "run_times": {"this_property": ["HSE06 single point with band energies (3 atoms, 294 k-points, bands at 6 k-points): 22 s on 16 vCPUs (AMD EPYC).", "r²SCAN+rVV10 single point with independent-particle optics, 2 runs (3 atoms, 8×8×8 k-mesh): 13 s (1 k-point for the optics, 11 empty bands) and 2.6 min (20 empty bands) on 4 vCPUs (AMD EPYC).", "Together these used 17 vCPU-minutes."]}}